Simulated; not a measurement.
{"formula": "PtAl2", "space_group": "Pnma", "property": "electric field gradients and quadrupole couplings", "method": {"name": "r²SCAN", "program": "dft", "known_error": "These runs use's own PAW data, which differ from the ground state's."}, "notes": ["The gradients are for atoms at rest. Vzz is the tensor's principal value of largest size. A coupling is the size of eQVzz/h, for the isotope's tabulated quadrupole moment Q (Stone, IAEA, INDC(NDS)-0833, 2021). A site's number counts its element's sites in the structure's order.", "Spin–orbit coupling is left out, which can move the gradients at and beside Pt. In our tests it moved some heavy elements' by next to nothing, and Bi's in Bi₂Se₃ by over half.", "We haven't compared a gradient at Pt with measurement, so the known error doesn't cover it."], "caution": "Some of these results are doubtful; see the notes after them.", "structure": {"cell": {"a": 5.895, "b": 3.958, "c": 7.938}, "sites": [["Pt", "4c", 0.2471, 0.25, 0.1482], ["Al", "4c", 0.3454, 0.25, 0.4589], ["Al", "4c", 0.4433, 0.25, 0.8382]], "relaxed_in": "r²SCAN", "starting_structure": "a calculated one from the Open Quantum Materials Database"}, "values": {"sites": {"Pt": {"Vzz_1e21_V_per_m2": 24.5, "asymmetry": 0.27, "Vzz_axis": "at 24° to its shortest bond (to Al)"}, "Al1": {"Vzz_1e21_V_per_m2": 1.65, "asymmetry": 0.36, "isotope": "27Al", "quadrupole_coupling_size_MHz": 5.83, "highest_NQR_line_MHz": 1.71}, "Al2": {"Vzz_1e21_V_per_m2": -1.3, "asymmetry": 0.51, "isotope": "27Al", "quadrupole_coupling_size_MHz": 4.6, "highest_NQR_line_MHz": 1.32}}}, "ground_state": {"method": "r²SCAN", "program": "dft", "energy_above_hull_meV_per_atom": 102, "magnetic_order": "none"}, "notes_on_the_results": {"notes": ["By Löwdin's projections in the DFT code, Pt's d orbitals hold 9.00 electrons, and dxy + dx²−y² − (dxz + dyz)/2 − dz² is −0.04, with z along the axis of Vzz. These counts move charge from anions to cations, so they compare only between sites with like neighbours, and to about 0.03 electron. A positive imbalance makes Vzz more positive, but uneven p orbitals, which aren't counted, often outweigh it.", "The gradient at Pt is what is left of large parts that cancel.", "At Al1 and Al2, a coarser mesh of k-points may change the gradient by up to a quarter, or by 0.04 × 10²¹ V/m² where it is small.", "The remaining notes are on the crystal's structure and ground state.", "The crystal lies 102 meV per atom above another structure of this formula, a measured one (COD 9009032) in space group Fm-3m."]}, "run_times": {"this_property": ["r²SCAN single point with electric field gradients (12 atoms, 1,008 k-points): 42 s on 4 vCPUs (Intel Xeon).", "r²SCAN single point with electric field gradients on a coarser k-mesh as a check (12 atoms, 490 k-points): 8 s on 4 vCPUs (AMD EPYC).", "r²SCAN single point (12 atoms, 490 k-points): 10 s on 16 vCPUs (Intel Xeon).", "Together these used 6.0 vCPU-minutes."]}}